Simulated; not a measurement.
{"formula": "Na6ZnSn2", "space_group": "C2/m", "property": "electronic permittivity and Born charges", "method": {"name": "HSE06 perturbation theory, with the ions held, on the structure from r²SCAN", "program": "dft", "known_error": "In our tests of HSE06 on 19 crystals without moments, the electronic permittivity was typically 2% from the measured one, and at worst 35% too low."}, "notes": ["The indices and the reflectance, at normal incidence, hold well below the gap and above the vibrations, and the polarisability is by Clausius and Mossotti's relation. A single permittivity is a mean over directions, and the single index and the reflectance follow from the mean electronic permittivity. The principal indices are listed lowest first, and the birefringence is their spread.", "Tensors have x along a and y in the plane of a and b, and a Born tensor is that of the atom at its site's listed position, with a row for each direction of the field. An element's sites are numbered in the structure's order.", "The structure's stability wasn't tested in HSE06.", "The values leave out spin–orbit coupling."], "caution": "Some of these results are doubtful; see the notes after them.", "values": {"electronic_permittivity": 14.8, "refractive_index": 3.85, "principal_refractive_indices": [3.532, 3.751, 4.222], "birefringence": 0.69, "reflectance_below_the_gap": 0.345, "electronic_polarisability_Å3_per_formula_unit": 49.5, "electronic_permittivity_tensor": [[15.7, 0, 1.9], [0, 12.5, 0], [1.9, 0, 16.2]], "born_charges_e": [{"site": "Na1", "mean": 1.25, "tensor": [[0.98, 0, 0.37], [0, 0.85, 0], [-0.02, 0, 1.93]]}, {"site": "Na2", "mean": 0.88, "tensor": [[1.08, 0, -0.52], [0, 1.12, 0], [-0.11, 0, 0.45]]}, {"site": "Na3", "mean": 0.97, "tensor": [[1.25, 0, 0.09], [0, 1.16, 0], [0.03, 0, 0.51]]}, {"site": "Zn", "mean": 0.14, "tensor": [[0.06, 0, 1.19], [0, -1.23, 0], [1.71, 0, 1.6]]}, {"site": "Sn", "mean": -3.18, "tensor": [[-3.34, 0, -0.54], [0, -2.51, 0], [-0.76, 0, -3.69]]}]}, "structure": {"cell": {"a": 10.017, "b": 5.459, "c": 9.329, "beta": 98.34}, "sites": [["Na", "4i", 0.1743, 0, 0.5916], ["Na", "4i", 0.2929, 0, 0.9305], ["Na", "4i", 0.4701, 0, 0.2729], ["Zn", "2a", 0, 0, 0], ["Sn", "4i", 0.145, 0, 0.2496]], "relaxed_in": "r²SCAN", "starting_structure": "a measured one from the Crystallography Open Database"}, "ground_state": {"method": "r²SCAN", "program": "dft", "energy_above_hull_meV_per_atom": 0, "magnetic_order": "none"}, "notes_on_the_results": {"notes": ["The DFT code puts the error of ε∞ from its k-points at 0.61, or 4.1% of its mean, which is within the 5% that we allow.", "Where the gap without exact exchange is narrow or closed, as it is here, HSE06's electronic permittivity can be far off.", "The remaining notes are on the crystal's structure and ground state.", "In r²SCAN, a gap as narrow as this crystal's is often half the real one, or less."]}, "run_times": {"this_property": ["HSE06 single point (9 atoms, 32 k-points): 15 s on 16 vCPUs (AMD EPYC).", "HSE06 DFPT permittivity and Born charges with their ground state (9 atoms, 32 k-points, 600-point k-mesh for the field's response in a reduced basis, 3×3×3 k-mesh for the exact exchange in that response): 28 min on 32 vCPUs (Intel Xeon).", "Together these used 15 vCPU-hours."]}}